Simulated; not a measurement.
{"formula": "C16H12N2O3", "space_group": "P-1", "property": "spin–orbit splittings at the band edges", "method": {"name": "r²SCAN with spin–orbit coupling", "program": "dft", "known_error": "In our tests on 11 semiconductors with no atom heavier than tellurium, r²SCAN's split-off energies were typically 5% under the measured ones (in Carrier and Wei, arXiv:cond-mat/0403409), while its gaps are usually too narrow, and its spin splittings have had only one test against measurement (Sakano et al., arXiv:1205.3005)."}, "notes": ["The bands, and so the gap, were made self-consistent with spin–orbit coupling, with no atom moved.", "The crystal has an inversion, which with time reversal keeps every level twofold, so no band's spins are split.", "Coordinates of k are in the reciprocal axes of the conventional cell.", "The remaining notes are on the crystal's structure and ground state.", "In a crystal of molecules, the gap in r²SCAN+rVV10 was typically 35 to 45% narrower than by G₀W₀ in our tests."], "structure": {"cell": {"a": 6.825, "b": 8.977, "c": 10.87, "alpha": 84.37, "beta": 85.86, "gamma": 68.15}, "sites": [["C", "2i", 0.0053, -0.0016, 0.2311], ["C", "2i", 0.0174, 0.3836, 0.3831], ["C", "2i", 0.0545, 0.1263, 0.1701], ["C", "2i", 0.0768, 0.4726, 0.2848], ["C", "2i", 0.0729, 0.7722, 0.9194], ["C", "2i", 0.0795, 0.7975, 0.4246], ["C", "2i", 0.1527, 0.8948, 0.324], ["C", "2i", 0.1716, 0.2514, 0.446], ["C", "2i", 0.1728, 0.027, 0.8035], ["C", "2i", 0.2029, 0.5729, 0.5767], ["C", "2i", 0.2501, 0.7993, 0.9538], ["C", "2i", 0.2876, 0.4323, 0.25], ["C", "2i", 0.2977, 0.9287, 0.8966], ["C", "2i", 0.3854, 0.2126, 0.4098], ["C", "2i", 0.4411, 0.3033, 0.3141], ["C", "2i", 0.4483, 0.2892, 0.9213], ["H", "2i", 0.0454, 0.4265, 0.7613], ["H", "2i", 0.0402, 0.6702, 0.9647], ["H", "2i", 0.1929, 0.1452, 0.197], ["H", "2i", 0.2162, 0.1229, 0.7563], ["H", "2i", 0.3345, 0.5019, 0.1748], ["H", "2i", 0.337, 0.2954, 1.0001], ["H", "2i", 0.3912, 0.6421, 0.4435], ["H", "2i", 0.3806, 0.3878, 0.8517], ["H", "2i", 0.4354, 0.9495, 0.9216], ["H", "2i", 0.3938, 0.7251, 0.712], ["H", "2i", 0.5043, 0.1133, 0.4592], ["H", "2i", 0.4904, 0.1759, 0.8783], ["O", "2i", 0.336, 0.8861, 0.3243], ["O", "2i", 0.3492, 0.4581, 0.6236], ["O", "2i", 0.3667, 0.6923, 0.0407], ["N", "2i", 0.1191, 0.1606, 0.5427], ["N", "2i", 0.2383, 0.6719, 0.48]], "relaxed_in": "r²SCAN+rVV10", "starting_structure": "a measured one from the Crystallography Open Database"}, "values": {"r²SCAN_gap_without_the_coupling_eV": 2.44, "r²SCAN_gap_with_the_coupling_eV": 2.44, "valence_top_at": "zone-boundary point k = (0, 0.5, 0.5)", "conduction_bottom_at": "Γ", "valence_spin_splitting_meV": 0, "valence_spin_splitting_coefficient_α_eV_Å": 0, "conduction_spin_splitting_meV": 0, "conduction_spin_splitting_coefficient_α_eV_Å": 0}, "ground_state": {"method": "r²SCAN+rVV10", "program": "dft", "energy_above_hull_meV_per_atom": 219, "magnetic_order": "none"}, "notes_on_the_results": {"notes": ["Without the coupling, neither edge is a threefold level that lies clear of the other bands, so no split-off energy is given.", "The remaining notes are on the crystal's structure and ground state.", "Its volume ends 7% smaller than in the measured structure from which it began. The calculation leaves out thermal and zero-point expansion."]}, "run_times": {"this_property": ["r²SCAN single point, 2 runs (66 atoms): 19 s (18 k-points) and 33 s (72 k-points) on 16 vCPUs (Intel Xeon).", "r²SCAN single point with band energies, 2 runs (66 atoms, 18 k-points): 22 s (bands at 29 k-points) and 33 s (bands at 95 k-points) on 16 vCPUs.", "r²SCAN+SOC single point with band energies (66 atoms, 18 k-points, with a search for the band edges over many further k-points): 27 s on 16 vCPUs (Intel Xeon).", "Together these used 36 vCPU-minutes."]}}